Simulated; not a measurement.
{"material": "Fm-3m ZrC(100) on Fm-3m ZrN(100)", "family": "joints between two conductors", "design": {"substrate": "ZrN", "film": "ZrC", "fit": 1}, "method": "One abrupt interface between two stoichiometric slabs in vacuum, at 0 K, with the film strained to the substrate. Indices are on the axes of each space group's standard setting. Each crystal was relaxed beforehand in r²SCAN+rVV10 in VASP. The learned potential PET-MAD ranked its faces and endings, and with D3 chose the arrangement, and but for magnetic metals and some other magnets set the film's thinning and inner displacements and each slab's far face, which DFT holds as they are. r²SCAN+rVV10 in our DFT code (PAW, 480 eV, dipole correction) relaxed up to 6 Å on each side of the interface, and the same atoms of each slab alone, for up to three pairs of endings. The values are those of the pair with the highest work of separation less the cost of its two cuts, which is the potential's less what the bare slabs gain in DFT.", "check_against_measurements": {"summary": "The works were compared with published values for 30 pairs. The 6 pairs of solid elements, whose values rest on estimated surface energies, were 0.27 J/m² off (root mean square), but the 24 of a metal on a carbide, nitride or boride, mostly measured as liquid drops and then raised by 28% (the median by which the solid metals' calculated surface energies exceed their liquids' measured surface tensions), were 1.3 J/m² too high on average, and their differences hardly beat predicting none (1.15 against 1.26 J/m²). The work functions of 41 faces, nearly all of elements, were 0.31 eV off, and 0.11 eV too low on average. Works between other compounds, and the distance, are unchecked. About a fifth of the library was added after this comparison: most of its magnets, ordered alloys and semimetals, every crystal of over 24 atoms, and those with Pr, Nd or a noble gas.", "properties": {"work of separation": {"bar": "missed, with an error in a change of 1.18 J/m², against a bar of 0.45 and 1.44 for predicting no change", "least_change_taken_as_resolved": "1.45 J/m²"}, "contact potential": {"bar": "missed, with an error in a change of 0.41 eV, against a bar of 0.30 and 0.82 for predicting no change", "least_change_taken_as_resolved": "0.45 eV"}}}, "warnings": ["Nothing tests how far the two crystals would react in time, or whether this interface could be grown. Other faces, endings or oxygen contents can give very different values."], "substrate": {"formula": "ZrN", "space_group": "Fm-3m", "lattice_lengths_A": [4.58, 4.58, 4.58], "face": "(100)", "cells_in_the_ending": 1, "outer_planes_before_relaxing": "ZrN, ZrN at 2.3 Å", "on_the_relaxed_bare_face": "each element's outermost atom lies at a depth of 0.0 Å for N and 0.2 Å for Zr", "bare_work_function_eV": 2.18}, "film": {"formula": "ZrC", "space_group": "Fm-3m", "lattice_lengths_A": [4.705, 4.705, 4.705], "face": "(100)", "cells_in_the_ending": 1, "outer_planes_before_relaxing": "ZrC, ZrC at 2.4 Å", "on_the_relaxed_bare_face": "each element's outermost atom lies at a depth of 0.0 Å for C and 0.0 Å for Zr", "note": "The lattice lengths are the unstrained crystal's, and the bare levels the strained film's.", "bare_work_function_eV": 3.92}, "fit": "1 cell of ZrC(100) on 1 of ZrN(100), with [01-1] along [011], in 10.5 Å² and 22 atoms; the film is strained by −2.7% and −2.7% in the plane and +1.1% along its normal", "values": {"work_of_separation_J_per_m2": 4.13, "shortest_distance_across_A": 2.26, "contact_potential_eV": 1.74}, "standard_errors": {}, "definitions": {"work_of_separation_J_per_m2": "The energy to part the interface into two relaxed slabs, with the film still strained.", "shortest_distance_across_A": "The shortest distance between an atom of the substrate and one of the film.", "contact_potential_eV": "The film's work function less the substrate's, on the bare faces that join."}, "search": ["the learned potential PET-MAD, with D3's dispersion, relaxed 32 placings, and has a work of separation of 4.19 J/m² for this one", "ZrN ends, before relaxing and in one cell of its face, in ZrN, ZrN at 2.3 Å", "ZrC ends, before relaxing and in one cell of its face, in ZrC, ZrC at 2.4 Å"], "other_endings": [], "bonding": "shortest distance across 2.26 Å (C–Zr, the film's atom first); contacts within 1.17 times their covalent radii and 0.7 Å of both atoms' shortest: C–Zr 9.5 per nm² at 2.26 Å, Zr–N 9.5 per nm² at 2.41 Å", "structure": {"cell_A": [[3.239, 0.0, 0.0], [0.0, 3.239, 0.0], [0.0, 0.0, 38.4]], "symbols": "Zr N Zr N Zr N Zr N Zr N Zr N Zr C Zr C Zr C Zr C Zr C", "substrate_atoms": 12, "positions_from_the_learned_potential_A": [[1.62, 1.62, 7.72], [0.0, 0.0, 7.51], [3.24, 3.24, 9.9], [1.62, 1.62, 9.87], [1.62, 1.62, 12.18], [3.24, -0.0, 12.18], [0.0, 0.0, 14.47], [1.62, 1.62, 14.47], [1.62, 1.62, 16.74], [0.0, 3.24, 16.78], [3.24, 0.0, 19.11], [1.62, 1.62, 19.05], [1.62, 1.62, 30.8], [0.0, 3.24, 30.89], [0.0, 3.24, 28.48], [1.62, 1.62, 28.52], [1.62, 1.62, 26.13], [0.0, 3.24, 26.13], [0.0, 0.0, 23.77], [1.62, 1.62, 23.75], [1.62, 1.62, 21.43], [0.0, 3.24, 21.37]], "relaxed_positions_A": [[1.62, 1.62, 7.72], [0.0, 0.0, 7.51], [3.24, 3.24, 9.9], [1.62, 1.62, 9.87], [1.62, 1.62, 12.18], [3.24, 0.0, 12.18], [0.0, 0.0, 14.47], [1.62, 1.62, 14.47], [1.62, 1.62, 16.72], [0.0, 3.24, 16.79], [3.24, 0.0, 19.1], [1.62, 1.62, 19.04], [1.62, 1.62, 30.83], [-0.0, 3.24, 30.92], [-0.0, 3.24, 28.51], [1.62, 1.62, 28.55], [1.62, 1.62, 26.17], [0.0, 3.24, 26.17], [0.0, 0.0, 23.81], [1.62, 1.62, 23.76], [1.62, 1.62, 21.46], [0.0, 3.24, 21.36]], "largest_force_eV_per_A": 0.024}, "run_times": ["structure search with the learned potential PET-MAD and D3 (22 atoms): 69 s on 16 vCPUs (AMD EPYC).", "r²SCAN+rVV10 relaxation of a slab in our DFT code, 3 runs (10 to 22 atoms): 17 to 30 s each on 16 vCPUs (AMD EPYC).", "r²SCAN+rVV10 single point of a slab in our DFT code, 3 runs (10 to 22 atoms): 7 to 21 s each on 16 vCPUs (AMD EPYC)."]}